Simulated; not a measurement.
{"formula": "Ag14AlSn", "space_group": "Amm2", "property": "electric field gradients and quadrupole couplings", "method": {"name": "r²SCAN", "program": "dft", "known_error": "In our tests on 74 crystals, 83 quadrupole couplings of various elements lay typically 10% from the measured ones, and within 25% four times in five, though small ones can be far off."}, "notes": ["The gradients are for atoms at rest. Vzz is the tensor's principal value of largest size. A coupling is the size of eQVzz/h, for the isotope's tabulated quadrupole moment Q (Stone, IAEA, INDC(NDS)-0833, 2021). A site's number counts its element's sites in the structure's order.", "Spin–orbit coupling is left out, which can move the gradients at and beside Sn. In our tests it moved some heavy elements' by next to nothing, and Bi's in Bi₂Se₃ by over half.", "The remaining notes are on the crystal's structure and ground state.", "r²SCAN puts grey tin, the reference for Sn, about 0.1 eV per atom too far below white tin, the metal (against the real difference in Mehl et al., arXiv:2010.07168). So a metal's formation energy can be about 0.1 eV too high for each Sn atom, as our fit to measured intermetallics also finds, with a wide scatter. That changes its energy above the hull only where elemental Sn is a competing phase."], "caution": "Some of these results are doubtful; see the notes after them.", "structure": {"cell": {"a": 9.489, "b": 5.879, "c": 10.077}, "sites": [["Ag", "2a", 0, 0, 0], ["Ag", "2a", 0, 0, 0.5004], ["Ag", "4c", 0.2442, 0, 0.1671], ["Ag", "4c", 0.252, 0, 0.6695], ["Ag", "4d", 0, 0.2481, 0.75], ["Ag", "4e", 0.5, 0.2485, 0.0846], ["Ag", "8f", 0.2487, 0.2456, 0.9182], ["Al", "2b", 0.5, 0, 0.8339], ["Sn", "2b", 0.5, 0, 0.3349]], "relaxed_in": "r²SCAN", "starting_structure": "a calculated one from the Alexandria database"}, "values": {"sites": {"Ag1": {"Vzz_1e21_V_per_m2": null}, "Ag2": {"Vzz_1e21_V_per_m2": null}, "Ag3": {"Vzz_1e21_V_per_m2": null}, "Ag4": {"Vzz_1e21_V_per_m2": null}, "Ag5": {"Vzz_1e21_V_per_m2": null}, "Ag6": {"Vzz_1e21_V_per_m2": 1.6, "asymmetry": 0.27}, "Ag7": {"Vzz_1e21_V_per_m2": null}, "Al": {"Vzz_1e21_V_per_m2": 0.54, "asymmetry": 0.22, "Vzz_axis": "along b (towards a neighbouring Sn)", "isotope": "27Al", "quadrupole_coupling_size_MHz": 1.92, "highest_NQR_line_MHz": 0.57}, "Sn": {"Vzz_1e21_V_per_m2": null}}}, "ground_state": {"method": "r²SCAN", "program": "dft", "energy_above_hull_meV_per_atom": 34, "magnetic_order": "none"}, "notes_on_the_results": {"notes": ["In 10²¹ V/m², Vzz comes out as −0.99 (asymmetry 0.58) at Ag1, −0.38 (asymmetry 0.01) at Ag2, −0.78 (asymmetry 0.66) at Ag3, +0.85 (asymmetry 0.23) at Ag4, −0.44 (asymmetry 0.47) at Ag5, −0.92 (asymmetry 0.98) at Ag7 and −0.97 (asymmetry 0.14) at Sn. That isn't given as a value, since it changes much with the k-points.", "At Al, a coarser mesh of k-points changes the gradient by 25%.", "By Löwdin's projections, Al's p orbital along the axis of Vzz holds 0.74 electrons, and the two across it 0.95 each on average. These counts move charge from anions to cations, so they compare only between sites with like neighbours, and to about 0.03 electron. In our tests such counts followed large changes of a gradient, but not always those of about 10%.", "At Ag6, a coarser mesh of k-points may change the gradient by up to a quarter, or by 0.04 × 10²¹ V/m² where it is small.", "Where the asymmetry is near 1, Vzz's sign and axis say little."]}, "run_times": {"this_property": ["r²SCAN single point with electric field gradients, 2 runs (16 atoms): 31 s (336 k-points) and 52 s (847 k-points) on 16 vCPUs (Intel Xeon).", "r²SCAN single point (16 atoms, 864 k-points): 44 s on 16 vCPUs (AMD EPYC).", "Together these used 34 vCPU-minutes."]}}